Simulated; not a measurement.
{"formula": "Ba2PdAl2", "space_group": "R-3m", "property": "orbital make-up of the electronic states", "method": {"name": "r²SCAN, with Löwdin's projections of the states", "program": "our DFT code", "known_error": "In our tests on 61 crystals, our DFT code and VASP agreed within 0.05 eV on a centre and 1 point on a share nine times in ten, but another choice of orbitals often changes a share by 10 to 60% of itself, and typically moves a centre by 0.1 eV, or by 0.3 for an early metal's d and 0.7 for a metal's p."}, "notes": ["Our DFT code projects the states on free atoms' orbitals, made orthogonal by Löwdin's method, and our own script averages over energy, so counts and shares are approximate.", "A shell's centre is the mean energy of the middle 80% of its filled states, over all its element's atoms, and its marks are the means around their 10% and 90% points. Its count includes its share of the bonds, so a formally empty shell has one too.", "Energies are from the Fermi level, and states are counted down to −12 eV, or −17 for Ba 5p and Al 3p. A shell may have gaps between its marks, so its centre is a mean and needn't be a level. Weight in a distant band can pull a mark far out, and the centre too.", "Densities of states are of both spins, and are converged to about 5%, except beside narrow peaks and in dips. Those at the Fermi level are averaged over about 0.1 eV, so beside a steep edge they take in its tail.", "The rest of the states lies in shells that aren't named, such as most elements' outer s, or in no orbital, as between the atoms. Most metals' empty p shells aren't projected on, so their neighbours' counts and shares take in part of that weight.", "The empty d shell of Ba is projected on for the shares, and not for the counts.", "The d shell of Ba is wide enough to take in part of the neighbours' states, so its weight at the Fermi level can be too high.", "These states are calculated without spin–orbit coupling, which would split Ba 5p."], "caution": "The crystal's structure or ground state is in some doubt; see the notes after the results.", "values": {"filled_shells": {"Ba 5p": {"electrons_per_atom": 6.0, "centre_eV": -14.26, "lower_mark_eV": -14.5, "upper_mark_eV": -14.1}, "Pd 4d": {"electrons_per_atom": 9.4, "centre_eV": -3.51, "lower_mark_eV": -5.0, "upper_mark_eV": -2.3}, "Al 3p": {"electrons_per_atom": 2.5, "centre_eV": -2.44, "lower_mark_eV": -6.8, "upper_mark_eV": -0.4}}, "states_at_the_fermi_level_per_eV_per_atom": 0.64, "mean_states_per_eV_per_atom_in_ranges_from_the_fermi_level": {"−1.5 to 0 eV": 0.67, "−0.3 to 0 eV": 0.82, "0 to 0.3 eV": 0.44, "0 to 1.5 eV": 0.65}, "shares_at_the_fermi_level_percent": {"Ba 5d": 56, "Al 3p": 21, "Pd 4d": 5, "the rest": 18}, "states_at_the_fermi_level_per_eV_per_atom_of_its_element": {"Ba 5d": 0.88, "Pd 4d": 0.16, "Al 3p": 0.34}}, "structure": {"cell": {"a": 4.359, "c": 30.57}, "sites": [["Ba", "6c", 0, 0, 0.4307], ["Pd", "3a", 0, 0, 0], ["Al", "6c", 0, 0, 0.3151]], "relaxed_in": "r²SCAN", "starting_structure": "a calculated one from the Alexandria database"}, "ground_state": {"method": "r²SCAN", "program": "our DFT code", "energy_above_hull_meV_per_atom": 19, "magnetic_order": "antiferromagnetic"}, "notes_on_the_results": {"notes": ["Within 1.5 eV of the Fermi level the density of states, per eV and atom and averaged over about 0.1 eV, is highest (1.29) at +0.70 eV. It stays above half of that from +0.48 to +0.88 eV. Within 1.5 eV of the Fermi level it is lowest (0.35) at the lower end of that range.", "The remaining notes are on the crystal's structure and ground state.", "Only some starts reach its moments, and DFT often gives such a metal moments that the real one lacks, so this one's may not be real."]}, "run_times": {"this_property": ["Our DFT code, r²SCAN single point with density of states, 2 runs (10 atoms, 10×10×10 k-mesh, 17×17×17 k-mesh for the density of states, spin-polarised): 94 s to 1.8 min each on 16 vCPUs (AMD EPYC).", "Of these, the runs added for the analysis of the shells (methods run: r²SCAN) used 25 vCPU-minutes.", "Of these, the runs added for the analysis of the Fermi level (methods run: r²SCAN) used 28 vCPU-minutes.", "A calculation may also rest on runs that weren't added for it."]}}